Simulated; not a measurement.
{"formula": "NaFeP2O7", "space_group": "P2_1/c", "property": "magnetocrystalline anisotropy and orbital moments", "method": {"name": "r²SCAN with spin–orbit coupling, in the projected form, by second variation, without the spins' canting", "program": "dft", "known_error": "On insulators with first-row d³ or high-spin d⁵ ions in our tests, it missed the measured anisotropy by up to 0.35 meV per magnetic atom. On eight of those in the DFT code, second variation missed by up to 0.13 meV, which was half of that crystal's measured value, and gave the wrong sign for one with a tiny anisotropy. r²SCAN has no unique form for spins that can tilt. On 60 random magnets with small cells, in the DFT code but with older PAW data and coarser k-meshes, the spin–orbit part in its multicollinear form, which we trust less, differed from the projected form's by a median of 21%, and had the other sign for 6."}, "notes": ["These values belong to the calculated collinear order, which may well not be the real one, and another order would have others.", "The anisotropy is for 0 K, and includes the dipolar energy. We haven't tested the orbital moments against measurements.", "An element's sites are numbered as they come in the structure.", "The remaining notes are on the crystal's structure and ground state.", "In our tests on oxides, the gap in r²SCAN with a U missed measured ones by 0.5 eV on average, and was about as often too wide as too narrow.", "r²SCAN+U can choose the wrong magnetic order, or give one to a crystal that really has none."], "caution": "Some of these results are doubtful; see the notes after them.", "structure": {"cell": {"a": 7.348, "b": 7.889, "c": 9.612, "beta": 111.89}, "sites": [["Na", "4e", 0.2121, 0.0217, 0.2088], ["Fe", "4e", 0.2411, 0.0083, 0.7501], ["P", "4e", 0.173, 0.7124, 0.955], ["P", "4e", 0.4259, 0.2459, 0.0433], ["O", "4e", 0.0334, 0.5848, 0.8523], ["O", "4e", 0.1343, 0.6058, 0.3969], ["O", "4e", 0.1947, 0.7048, 0.118], ["O", "4e", 0.3118, 0.2176, 0.8774], ["O", "4e", 0.3179, 0.1338, 0.6065], ["O", "4e", 0.3763, 0.6541, 0.9402], ["O", "4e", 0.486, 0.0835, 0.1349]], "relaxed_in": "r²SCAN+U (U = 2.5 eV on Fe)", "starting_structure": "a measured one from the Crystallography Open Database"}, "values": {"anisotropy_constant_MJ_per_m3": 0.028, "anisotropy_energy_meV_per_magnetic_atom": 0.022, "easy_axis": "[0.70 0 1]", "hard_axis": "[1 0 −0.16]", "direction_is_clear_of_the_known_error": false, "orbital_moments_μB": {"spins along [0.70 0 1]": {"Fe": 0.013}, "spins along b": {"Fe": 0.013}}}, "ground_state": {"method": "r²SCAN+U", "program": "dft", "energy_above_hull_meV_per_atom": 0, "magnetic_order": "antiferromagnetic"}, "notes_on_the_results": {"notes": ["In the calculated order, spins are parallel out to 4.89 Å, and opposed in all of the Fe–Fe pairs at 5.30 Å and in all at 5.48 Å. The real crystal's pattern can be another.", "Spin–orbit coupling is added to the collinear state by second variation. In r²SCAN the spin moments within atomic spheres are Fe ±3.97, O1 ±0.07, O2 ±0.06, O3 ±0.07, O4 ±0.07, O5 ±0.08, O7 ±0.07 μB. This calculation leaves out the U, so its moments and gap differ from the ground state's. Without spin–orbit coupling, and on a rough k-mesh, the gap is about 2.3 eV.", "The easiest direction comes out as [0.70 0 1]. Spins along b cost 0.0224 meV per magnetic atom more, and along [1 0 −0.16], the hardest, 0.0325. The barrier between the first two is K = 0.0278 MJ/m³. K is less than semilocal functionals usually miss by in an insulator, so which direction is easier isn't settled.", "In meV per magnetic atom, the energy along b less that along [0.70 0 1] is made of −0.022 from spin–orbit coupling in second variation and +0.044 from the dipolar fields between the atoms (without a sample's shape). Half the change in each element's spin–orbit energy is Na +0.000, Fe −0.015, P −0.001, O −0.005. That splits what two elements cause together equally between them, and would add up to the first part if second order were exact.", "Orbital moments are means over a site's atoms, projected on orthogonalised (Löwdin) atomic orbitals, in second variation, and positive where parallel to the atom's spin.", "The dipolar part is summed over the spin density of the run without spin–orbit coupling. It leaves out each atom's field on itself, taking an atom to be all the points that lie nearest to it.", "In its projected form, r²SCAN sees the spin density only along the direction that is being tested, so a tilt of the spins away from that direction has no exchange field. Symmetry lets the spins cant when they lie along some of these directions. The projected form leaves out the energy of that canting, which can exceed the whole anisotropy, and reverse its sign. Second variation in the multicollinear form, which includes canting but can also give an ion a false anisotropy, above all one of spin ½, would make the whole energy along b less that along [0.70 0 1] +0.0092 meV per magnetic atom, in place of +0.0224.", "The finest k-mesh has 216 points, with a smearing of 0.05 eV. The directions are compared by their free energies at that smearing. The PAW data and the cutoff, of 594 eV, are the defaults of the DFT code."]}, "run_times": {"this_property": ["r²SCAN single point (44 atoms, 3×3×3 k-mesh, spin-polarised): 20 s on 8 vCPUs (Intel Xeon).", "NumPy and SciPy, dipolar sum over the spin density: 26 s on 8 vCPUs (Intel Xeon).", "r²SCAN single point with force-theorem magnetic anisotropy, continued from the converged state, 2 runs (44 atoms, 3×3×3 k-mesh, 6×6×6 k-mesh for the non-self-consistent bands, spin-polarised): 3.8 to 5.1 min each on 8 vCPUs (Intel Xeon).", "Together these used 77 vCPU-minutes."]}}